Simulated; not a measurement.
{"formula": "AgRuTeO6", "space_group": "P-31c", "property": "refractive index and optical absorption", "method": {"name": "r²SCAN by independent particles, moved to HSE06's gap, without excitons, local fields, phonons or spin–orbit coupling", "program": "dft", "known_error": "We have no test on magnets, and in our tests on 54 other crystals with direct gaps over 1.2 eV, it missed the refractive index measured below the gap by 3% on average."}, "notes": ["Spin–orbit coupling, which is left out, may change the gap and this spectrum.", "The onsets share the error of HSE06's gap. In our one test on a magnet of a 4d or 5d metal HSE06's gap was about 2 eV wider than the measured one, and in 44 magnetic insulators of 3d metals it missed by 0.7 eV on average.", "The remaining notes are on the crystal's structure and ground state.", "The magnetic orders were compared without spin–orbit coupling, which is strong on Ru, and can change which is lowest.", "r²SCAN can choose the wrong magnetic order, or give one to a crystal that really has none."], "caution": "Some of these results are doubtful; see the notes after them.", "structure": {"cell": {"a": 5.192, "c": 10.003}, "sites": [["Ag", "2b", 0, 0, 0], ["Ru", "2c", "1/3", "2/3", 0.25], ["Te", "2d", "2/3", "1/3", 0.25], ["O", "12i", -0.0016, 0.372, 0.1432]], "relaxed_in": "r²SCAN", "starting_structure": "a calculated one from the Alexandria database"}, "values": {"refractive_index_at_long_wavelengths": 2.88, "electronic_permittivity": 8.28, "refractive_index_at_589_nm": 2.36, "refractive_index_at_589_nm_by_polarisation": {"across c": 2.43, "along c": 2.2}, "birefringence_at_long_wavelengths": 0.279, "birefringence_at_589_nm": 0.232, "abbe_number": null, "onset_of_direct_absorption_at_1_per_μm_eV": 1.08, "onset_above_band_gap_eV": 0.04, "onset_of_direct_absorption_at_10_per_μm_eV": 1.52, "direct_absorption_at_589_nm_per_μm": 34, "efficiency_of_an_ideal_solar_cell_0.5_μm_thick_by_direct_absorption_percent": 29.6}, "ground_state": {"method": "r²SCAN", "program": "dft", "energy_above_hull_meV_per_atom": 0, "magnetic_order": "antiferromagnetic"}, "notes_on_the_results": {"notes": ["Every transition is moved up by 0.83 eV, which makes the least direct gap 1.06 eV, as in HSE06. That is also its band gap, to within 0.02 eV.", "The transition across r²SCAN's least direct gap is weak: its Kane energy 2|p|²/m is 0.03 eV, as a mean over polarisations (0.02 across c and 0.05 along c). No transition at that point up to 3.0 eV higher has a mean Kane energy of 1 eV.", "Some polarisation reaches 1 per μm at 1.06 eV, and at 1.32 eV all of them do, a spread of 0.26 eV. By axis, it is first reached at 1.10 eV across c and 1.06 eV along c.", "Up to 8 eV, the mean ε₂, smoothed, has peaks of 11 at 1.8 eV, 5.3 at 3.9 eV and 5.1 at 7.2 eV.", "Light of 589 nm lies above the direct gap, so the index there is the real part of a complex one, which we haven't tested and which can change fast with the wavelength. The mean index doesn't rise from 656 nm to 486, where it is 3.03 and 1.90, so it has no Abbe number.", "Sunlight (AM1.5G) offers 46.1 mA/cm² above the band gap of 1.04 eV, of which a film 500 nm thick on a mirror, with no reflection at its front, absorbs 42.9. With only the radiative loss of a perfect absorber with that gap, a film's efficiency would be 29.6%. That is as uncertain as the absorption near the edge.", "The shift exceeds the gap that it corrects, so the strength of the absorption near the edge is uncertain. Where that absorption is strong, the index is uncertain too, even at long wavelengths. In a magnet one shift for all transitions is crude, and those within an ion's own shell, which colour many such crystals, are missing. Its magnetic order, with its orbitals, has less symmetry than the given structure, and so adds to any difference between polarisations. Domains, or warmth, would average that part out. If p, d or f levels of Te form a band edge, spin–orbit coupling mixes them, which can brighten a weak or forbidden transition, though not one that parity forbids, and can shrink the spread between polarisations.", "The order of its spins splits polarisations that the given structure makes alike, so the spread of the onsets is unsure, and the birefringence may owe something to that order.", "HSE06 can hold up moments and open a false gap in a compound of a 4d or 5d metal that is really a metal, as many ruthenates and molybdates are.", "The remaining notes are on the crystal's structure and ground state.", "A non-collinear magnetic order, of which none was calculated, is likely to be lower.", "In its magnetic order, a distortion shifts atoms by up to 0.02 Å, which is averaged out in the structure that is given.", "The ground state's band edges weren't searched for again with spin–orbit coupling, so its gap with that may be too wide.", "Without a U, the gap in r²SCAN of a compound with moments on an open d shell can be several times too narrow."]}, "run_times": {"this_property": ["HSE06 single point with band energies (36 atoms, 16 k-points, bands at 5 k-points, spin-polarised): 73 s on 32 vCPUs (AMD EPYC).", "r²SCAN single point with independent-particle optics, 2 runs (36 atoms, 90 k-points, spin-polarised): 50 s (1 k-point for the optics, 61 empty bands) and 36 min (123 empty bands) on 16 vCPUs (AMD EPYC).", "Together these used 10 vCPU-hours."]}}